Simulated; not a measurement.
{"material": "amorphous SiO₂/largely crystalline HfO₂ with an oxide layer of 75% Ti and 25% In", "family": "dipole layers between amorphous silica and largely crystalline hafnia", "design": {"dopant": "In", "codopant": "Ti", "share": 75}, "added_cations_1e14_per_cm2": {"In": 1.81, "Ti": 5.44}, "method": "Learned potentials made this structure. NEP89 quenched the two films, and PET-MAD relaxed them, and then, with every mass set to 25 u, melted the middle of the stack at 5000 K, held it at 3200 K for 4.5 ps, cooled it to 1400 K in 9 ps and then to 100 K, and relaxed it. r²SCAN at 500 eV (PAW, Γ point, dipole correction) then relaxed it for up to 12 steps, towards 0.12 eV/Å. Atoms tagged 0 stayed where the potentials put them, and those tagged 2 moved as one body. The undoped stacks' and crystalline oxides' values were calculated beforehand in the DFT code, with the same PAW files. A threshold shift is the vacuum step of a blank, which is the same stack with a layer of HfO₂, less this stack's.", "check_against_measurements": "This method missed its check: for six elements, differences between mean shifts were 0.32 V off, where 0.25 was allowed and predicting no change gives 0.44. That supports a large change's direction, and not its size. The other quantities are unchecked. No measured shift was compared for In. Measured with Ti alone, in other stacks: about +0.25 V for 1 nm of its oxide (Maeng et al., Applied Physics Letters 96, 082905, 2010).", "limits": "There is no silicon channel, gate metal or fixed charge, and the layer was put at the interface by hand. The potentials have no explicit long-range electrostatics. PET-MAD's energies favour large dipoles more than r²SCAN's do, so it probably exaggerates differences between layers. The slab's free faces can set its gap. The melt's height is fixed by an assumed volume for each oxide, which the added thickness mostly repeats.", "note": "This is one small glass. Its step scatters from glass to glass by 0.6 to 1.2 V, depending on the layer, so only the mean of many is a prediction. A state's shares are as the DFT code divides it among the atoms, and another division would give other shares.", "zero_of_the_shifts": "The blank only adds HfO₂ to HfO₂, which should shift nothing, yet its vacuum step lies 0.26 ± 0.05 V from that of the stack with no layer, for an unknown cause. So the zero of these shifts is unsure by about that much, and those from the blank were mostly more negative than the measured ones. This layer's mean shift is negative from the blank and positive from the stack with no layer, so the calculation doesn't show which way it moves a threshold.", "threshold_shift_of_all_cells_V": {"mean": -0.133, "standard_error": 0.06, "cells": 127, "mean_from_the_stack_with_no_layer": 0.128}, "r2SCAN": {"vacuum_step_hafnia_less_silica_eV": -1.652, "slab_gap_eV": 3.22, "highest_filled_state_shares": {"O": 0.95, "Si": 0.0, "Hf": 0.04, "Ti": 0.0, "In": 0.0}, "lowest_empty_state_shares": {"O": 0.2, "Si": 0.0, "Hf": 0.03, "Ti": 0.77, "In": 0.01}, "threshold_shift_V": 0.159, "largest_force_left_eV_per_angstrom": 0.112, "dopants": {"In": {"effective_coordination_number": 5.21, "oxygen_bond_angstrom": 2.141, "share_of_its_oxygens_on_Si": 0.0, "share_of_its_oxygens_on_Hf": 0.82}, "Ti": {"effective_coordination_number": 4.38, "oxygen_bond_angstrom": 1.875, "share_of_its_oxygens_on_Si": 0.2, "share_of_its_oxygens_on_Hf": 0.8}}, "Si_O_Si_bridges": 44, "oxygens_on_one_Si": 8, "O_O_bonds": 0}, "HSE06_on_that_structure": {"vacuum_step_hafnia_less_silica_eV": -1.75, "slab_gap_eV": 4.436}, "structure_from_the_learned_potentials": {"cell_angstrom": [10.5, 10.5, 29.0], "elements": "O Si Si O O Si Si O O Si O O Si O O O O O Si O O O O O O O O O Si O O Si O O O Si Si O O O Si O O O Si O O Si O O Si Si Si O Si O O O O Si O O Si Si Si O Si Si O O O O Hf Hf O Hf Hf O O O Hf Hf O O O O O O O O O O Hf O O O Hf Hf Hf O O O O O O Hf O Hf O O O O O O O O O Hf Hf Hf O O O Hf O O O Hf O O Hf Hf Hf O O Hf O O Hf O O Hf O Hf O O Ti Ti O O O In Ti O O O O O O O O O In Ti Ti O Ti", "tags": "10001011111010010011000010101010111011110000100001011100011010100010011012111211221212221212222112122111222112121122222121111112121121222211112211111111111111111111111", "positions_angstrom": [[10.08, 10.45, 10.072], [2.773, 7.508, 6.084], [5.548, 6.995, 6.888], [3.584, 1.217, 7.829], [2.825, 2.144, 10.119], [3.217, 6.475, 8.594], [0.014, 4.842, 10.525], [7.729, 1.533, 14.107], [4.364, 10.487, 10.247], [3.559, 10.103, 11.608], [8.341, 2.5, 9.115], [2.497, 7.604, 7.683], [2.89, 3.593, 10.869], [8.548, 8.969, 5.926], [0.393, 4.509, 6.662], [7.358, 9.314, 17.797], [6.854, 7.806, 7.4], [10.115, 5.268, 9.026], [4.017, 1.316, 9.391], [4.277, 2.728, 17.669], [9.142, 8.653, 8.496], [6.147, 5.694, 6.126], [2.276, 0.732, 5.696], [8.913, 0.657, 7.463], [1.521, 4.342, 10.478], [10.33, 0.14, 5.319], [8.366, 1.555, 11.519], [8.212, 4.478, 7.37], [9.008, 9.026, 13.469], [4.796, 1.503, 5.546], [9.472, 3.776, 11.12], [2.027, 4.667, 6.616], [2.967, 6.907, 10.127], [8.417, 9.411, 11.985], [5.388, 2.112, 9.693], [0.05, 9.358, 8.917], [5.556, 3.705, 9.613], [3.095, 0.705, 12.665], [4.313, 8.979, 12.507], [2.241, 9.498, 10.912], [6.69, 4.342, 6.827], [7.545, 0.778, 5.203], [4.416, 7.71, 5.932], [2.776, 3.269, 6.206], [8.635, 0.064, 10.859], [5.593, 3.934, 7.969], [2.401, 5.958, 5.648], [9.656, 5.201, 7.478], [9.346, 6.672, 6.867], [4.976, 2.22, 14.067], [8.824, 0.057, 5.931], [0.498, 6.672, 12.95], [1.902, 7.953, 10.748], [0.67, 8.071, 9.726], [1.202, 10.078, 6.024], [2.55, 5.073, 8.104], [4.798, 6.534, 8.248], [10.378, 6.01, 11.631], [3.663, 6.273, 14.285], [6.364, 1.635, 5.96], [6.87, 3.93, 10.586], [6.475, 1.238, 7.542], [8.197, 2.953, 10.66], [3.366, 1.736, 6.313], [7.773, 1.135, 8.525], [0.888, 9.844, 7.614], [2.426, 5.407, 14.961], [8.456, 7.984, 7.192], [6.737, 3.186, 5.715], [4.22, 4.376, 10.252], [7.508, 0.035, 9.682], [1.851, 8.677, 5.43], [4.564, 3.51, 19.581], [4.588, 2.272, 23.372], [6.3, 9.982, 20.146], [6.737, 5.893, 18.67], [1.27, 8.81, 19.709], [2.837, 1.124, 23.796], [8.224, 1.428, 18.372], [9.842, 7.628, 13.532], [2.835, 10.19, 22.268], [6.34, 10.188, 22.267], [2.795, 4.78, 20.072], [4.588, 3.525, 21.79], [7.859, 8.849, 14.616], [6.34, 8.815, 23.737], [9.838, 8.814, 23.748], [8.099, 8.777, 21.785], [6.203, 2.315, 19.57], [2.836, 6.376, 23.797], [3.924, 7.623, 17.902], [4.588, 0.8, 21.981], [9.835, 4.934, 22.273], [8.087, 6.053, 21.977], [6.339, 1.123, 23.795], [2.814, 3.852, 15.116], [7.889, 8.749, 19.682], [4.587, 7.523, 23.368], [2.494, 2.145, 13.854], [1.08, 8.777, 21.785], [8.09, 3.527, 21.788], [9.831, 9.666, 19.88], [1.505, 9.936, 17.983], [9.723, 6.611, 16.583], [1.087, 0.804, 21.979], [2.834, 4.936, 22.275], [4.586, 6.05, 21.982], [1.107, 3.278, 19.63], [6.432, 4.649, 20.193], [6.339, 3.565, 23.743], [5.235, 4.622, 15.849], [8.09, 0.804, 21.976], [2.856, 9.94, 20.206], [8.571, 7.01, 18.902], [1.086, 3.526, 21.792], [2.833, 8.816, 23.736], [6.337, 6.375, 23.795], [8.09, 2.27, 23.37], [6.337, 4.937, 22.272], [4.703, 6.592, 16.286], [4.589, 8.775, 21.785], [2.514, 6.121, 16.455], [9.791, 9.297, 16.915], [8.247, 8.089, 16.449], [6.184, 7.49, 19.737], [3.055, 1.416, 15.789], [9.877, 4.706, 20.114], [8.089, 7.523, 23.368], [2.862, 7.4, 20.055], [9.833, 3.563, 23.746], [8.195, 3.074, 19.673], [2.889, 1.097, 17.787], [1.084, 7.524, 23.369], [2.924, 2.23, 19.669], [9.834, 6.371, 23.797], [9.838, 10.185, 22.27], [9.837, 1.12, 23.797], [1.085, 6.051, 21.981], [4.504, 8.772, 19.579], [6.008, 1.48, 16.203], [9.987, 2.083, 19.871], [10.05, 0.687, 17.978], [2.837, 3.565, 23.748], [1.087, 2.27, 23.374], [8.288, 4.512, 18.152], [9.741, 1.377, 16.136], [2.737, 6.152, 18.702], [9.609, 1.398, 14.409], [4.449, 10.3, 18.178], [1.052, 5.708, 14.14], [0.54, 2.304, 13.789], [0.998, 8.127, 16.536], [3.551, 8.17, 14.01], [2.069, 8.618, 14.893], [4.836, 8.333, 15.237], [10.015, 10.214, 13.856], [4.667, 5.319, 18.37], [1.072, 2.015, 17.94], [1.026, 4.749, 18.17], [0.949, 7.2, 18.496], [1.774, 7.488, 12.334], [6.664, 6.768, 16.804], [6.303, 0.72, 18.189], [6.133, 0.962, 14.52], [4.573, 3.004, 15.854], [2.939, 3.496, 12.452], [9.908, 5.645, 18.248]]}, "structure_after_r2SCAN": {"cell_angstrom": [10.5, 10.5, 29.0], "elements": "O Si Si O O Si Si O O Si O O Si O O O O O Si O O O O O O O O O Si O O Si O O O Si Si O O O Si O O O Si O O Si O O Si Si Si O Si O O O O Si O O Si Si Si O Si Si O O O O Hf Hf O Hf Hf O O O Hf Hf O O O O O O O O O O Hf O O O Hf Hf Hf O O O O O O Hf O Hf O O O O O O O O O Hf Hf Hf O O O Hf O O O Hf O O Hf Hf Hf O O Hf O O Hf O O Hf O Hf O O Ti Ti O O O In Ti O O O O O O O O O In Ti Ti O Ti", "tags": "10001011111010010011000010101010111011110000100001011100011010100010011012111211221212221212222112122111222112121122222121111112121121222211112211111111111111111111111", "positions_angstrom": [[10.094, 10.486, 10.037], [2.773, 7.508, 6.084], [5.548, 6.995, 6.888], [3.584, 1.217, 7.829], [2.808, 2.312, 10.074], [3.217, 6.475, 8.594], [0.017, 4.928, 10.558], [7.997, 2.036, 14.058], [4.279, 10.559, 10.191], [3.571, 10.178, 11.591], [8.355, 2.5, 9.097], [2.497, 7.604, 7.683], [2.938, 3.746, 10.854], [8.548, 8.969, 5.926], [0.393, 4.509, 6.662], [7.527, 9.722, 17.787], [6.854, 7.806, 7.4], [10.115, 5.268, 9.026], [3.978, 1.415, 9.383], [4.471, 3.064, 17.659], [9.142, 8.653, 8.496], [6.147, 5.694, 6.126], [2.276, 0.732, 5.696], [8.913, 0.657, 7.463], [1.566, 4.55, 10.579], [10.33, 0.14, 5.319], [8.369, 1.589, 11.493], [8.212, 4.478, 7.37], [9.132, 9.239, 13.462], [4.796, 1.503, 5.546], [9.548, 3.762, 11.084], [2.027, 4.667, 6.616], [3.005, 6.996, 10.111], [8.484, 9.481, 11.985], [5.364, 2.174, 9.733], [0.05, 9.358, 8.917], [5.582, 3.759, 9.613], [3.278, 0.798, 12.695], [4.352, 8.991, 12.36], [2.194, 9.581, 11.001], [6.69, 4.342, 6.827], [7.545, 0.778, 5.203], [4.416, 7.71, 5.932], [2.776, 3.269, 6.206], [8.663, 0.106, 10.835], [5.593, 3.934, 7.969], [2.401, 5.958, 5.648], [9.656, 5.201, 7.478], [9.346, 6.672, 6.867], [5.152, 2.531, 14.039], [8.824, 0.057, 5.931], [0.493, 6.762, 12.979], [1.936, 8.025, 10.754], [0.689, 8.101, 9.745], [1.202, 10.078, 6.024], [2.55, 5.073, 8.104], [4.798, 6.534, 8.248], [10.275, 6.042, 11.724], [3.74, 6.477, 14.256], [6.364, 1.635, 5.96], [6.92, 3.971, 10.556], [6.475, 1.238, 7.542], [8.239, 2.986, 10.632], [3.366, 1.736, 6.313], [7.773, 1.135, 8.525], [0.888, 9.844, 7.614], [2.529, 5.628, 14.983], [8.456, 7.984, 7.192], [6.737, 3.186, 5.715], [4.267, 4.499, 10.211], [7.51, 0.044, 9.687], [1.851, 8.677, 5.43], [4.75, 3.911, 19.549], [4.774, 2.7, 23.34], [6.495, 10.391, 20.123], [6.907, 6.302, 18.646], [1.456, 9.202, 19.677], [3.023, 1.552, 23.764], [8.426, 1.887, 18.298], [9.915, 7.814, 13.579], [3.021, 10.618, 22.237], [6.527, 10.616, 22.235], [2.974, 5.198, 20.036], [4.774, 3.953, 21.759], [7.999, 9.228, 14.643], [6.526, 9.243, 23.705], [10.024, 9.242, 23.717], [8.285, 9.205, 21.754], [6.396, 2.722, 19.555], [3.022, 6.804, 23.766], [4.097, 7.969, 17.867], [4.774, 1.228, 21.95], [10.022, 5.362, 22.241], [8.274, 6.481, 21.946], [6.525, 1.551, 23.764], [2.975, 4.083, 15.112], [8.078, 9.147, 19.665], [4.774, 7.951, 23.337], [2.744, 2.314, 13.852], [1.266, 9.205, 21.754], [8.276, 3.955, 21.757], [10.019, 10.078, 19.838], [1.7, 10.276, 17.925], [9.89, 6.987, 16.563], [1.273, 1.232, 21.948], [3.02, 5.364, 22.244], [4.772, 6.478, 21.951], [1.283, 3.67, 19.609], [6.624, 5.06, 20.166], [6.525, 3.993, 23.712], [5.423, 4.924, 15.807], [8.276, 1.232, 21.945], [3.028, 10.361, 20.154], [8.73, 7.434, 18.828], [1.273, 3.954, 21.761], [3.02, 9.244, 23.705], [6.524, 6.803, 23.764], [8.276, 2.698, 23.339], [6.524, 5.365, 22.241], [4.848, 6.877, 16.242], [4.775, 9.203, 21.754], [2.688, 6.375, 16.461], [9.944, 9.658, 16.921], [8.396, 8.448, 16.465], [6.365, 7.896, 19.714], [3.273, 1.676, 15.812], [10.046, 5.144, 20.09], [8.275, 7.951, 23.337], [3.048, 7.815, 20.028], [10.02, 3.991, 23.715], [8.377, 3.503, 19.648], [3.083, 1.443, 17.816], [1.27, 7.952, 23.338], [3.111, 2.651, 19.663], [10.021, 6.799, 23.766], [10.024, 10.613, 22.239], [10.024, 1.548, 23.766], [1.271, 6.479, 21.95], [4.692, 9.155, 19.547], [6.239, 1.849, 16.187], [10.15, 2.512, 19.876], [10.219, 1.066, 17.943], [3.024, 3.993, 23.716], [1.273, 2.698, 23.343], [8.457, 4.92, 18.121], [10.002, 1.677, 16.058], [2.913, 6.558, 18.67], [9.856, 1.668, 14.33], [4.666, 10.666, 18.162], [1.114, 5.863, 14.2], [0.797, 2.514, 13.703], [1.15, 8.518, 16.509], [3.65, 8.344, 13.944], [2.156, 8.827, 14.796], [4.945, 8.561, 15.148], [10.146, 10.455, 13.744], [4.863, 5.677, 18.329], [1.26, 2.356, 17.958], [1.16, 5.097, 18.123], [1.135, 7.573, 18.473], [1.769, 7.494, 12.297], [6.799, 7.145, 16.774], [6.509, 1.123, 18.186], [6.436, 1.402, 14.499], [4.745, 3.32, 15.844], [3.127, 3.627, 12.425], [10.077, 6.023, 18.203]]}, "run_times": ["melt and quench of 2 cells with the learned potential PET-MAD, 64 runs (167 atoms): 2,274 to 6,223 s each on 4 vCPUs (AMD EPYC, Intel Xeon).", "r²SCAN relaxation, 128 runs (167 atoms): 106 to 886 s each on 16 vCPUs (AMD EPYC, Intel Xeon).", "HSE06 single point, 4 runs (167 atoms): 436 to 831 s each on 16 vCPUs (AMD EPYC, Intel Xeon)."]}